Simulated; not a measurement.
{"film": "amorphous InGaZnO₄ of low density (4.75 g/cm³)", "defect": "one H in an oxygen vacancy", "method": "Plane-wave PAW DFT in VASP 6.6.1, with the potentials In_d, Ga_d_GW, Zn, O and H, at 450 eV, in a periodic amorphous cell of about 72 metal atoms, made self-consistent at the one k-point (¼, ¼, ¼). Each run begins with a rough one in PBEsol, which in a charged cell gives a BRMIX warning, as it starts from neutral atoms. Every run is a single point at a structure that r²SCAN relaxed in our DFT code, in a cell that a learned potential had quenched. A defect's structure is a minimum from a search about one site. It needn't be the lowest there, nor its charge the stable one. The cell has one defect for about 100 O, and a uniform background cancels any charge. Its O are matched to the perfect film's by the least movement, which also names any vacant site, and a distance from the defect is from the nearest of that site and its H. r²SCAN and LAK are meta-GGAs, and HSE06 is a screened hybrid. A hyperfine coupling, as ESR or ENDOR sees it, is between the cell's one unpaired electron and a nucleus, with the atoms at rest, scalar relativity and no spin–orbit coupling. It has an isotropic (Fermi contact) part and a dipolar one, and its principal values include both. The core's polarisation is included for O, and left out for the metals. The nuclear g-factors are 5.586 for ¹H, −0.758 for ¹⁷O, 1.231 for ¹¹⁵In, 1.344 for ⁶⁹Ga and 0.350 for ⁶⁷Zn, from PySCF's table. An atom's spin is that within its own sphere, so the atoms' spins add up to less than one, and H's small sphere holds only about 37% of a neutral H atom's. The spread is the share of the atoms over which the spin lies, by the participation ratio of their spins' sizes. The pattern's standard deviation is that in field of all the ESR lines together, resolved splittings included, from the couplings of all the cell's In, Ga and H, taken as those isotopes, over all directions, at a g of 2 and in a much greater field. It isn't one line's width, and where one nucleus gives most of it, ESR may see separate lines. In, Ga and Zn count as bonded to O within 2.65, 2.35 and 2.5 Å, and to H within 2.45, 2.2 and 2.25, and H to O within 1.3.", "film's_making": "The film is modelled by 8 cubic, periodic and stoichiometric cells of 168 atoms, with no surface and no hydrogen of their own. A learned potential cooled each from a melt, at 10 K/ps from 1,900 to 700 K, in a swollen box that it then released, which left it less dense, with wider voids. r²SCAN relaxed the cells to zero pressure, though a cube keeps a shear stress of about 1 GPa, and aged them: it put a vacancy (neutral, and +2) or a proton at each O, or a hydride beside each metal atom, relaxed, undid that and relaxed again, and kept any form that was over 0.04 eV lower with no O–O or metal–metal bond. A wider search can still find lower ones. A sputtered or ALD film isn't made so, and its structure may differ.", "known_errors": "Such a form is almost never the stable one, and many sites have none. Of about 2,100, 99% lay over the mean of the two neighbouring charges in HSE06, and a neutral H atom by 1.7 to 3.2 eV. In eight small radicals in r²SCAN, each element's largest principal values were on average within 3% of those of PySCF with all electrons. In another, whose spin lies in a p orbital of O, r²SCAN's isotropic part there was 50% too large, and HSE06's 4%. At a Zn with spin in its d shell, the core's term that is left out can exceed the isotropic coupling. In six defects' cells in r²SCAN, four k-points moved the largest isotropic coupling by at most 3%, though in three the gap closed, so a larger cell, which wasn't tried, might not hold the electron so. LAK's and HSE06's values are at r²SCAN's structure, and would differ at their own. No second code has repeated a film.", "lab_check": "Against the largest principal values at ten nuclei, of interstitial Zn in ZnSe, H in CaF₂, muonium in MgO and the radicals ZnH, GaO and InO, HSE06's median miss was 5%, with eight within 30%, which passes our bars of 15% and three quarters. r²SCAN's was 5%, and LAK's 6%. But the only Ga and In among them, in GaO and InO, were 46 and 68% too small in HSE06, 30 and 44% in r²SCAN, and 10 and 12% in LAK. We found no measured coupling of a vacancy, or in a film.", "series": "Hyperfine couplings: single H atoms in oxygen vacancies in amorphous InGaZnO₄ of low density (4.75 g/cm³)", "cell": {"name": "cell 1, site 143", "atoms_with_no_defect": "In24 Ga24 Zn24 O96", "side_Å": 13.92, "film's_density_g/cm³": 4.75}, "charge": "0", "hydrogen_is": "H on metal", "metals_about_the_vacant_site_in_the_perfect_film": "In3", "about_this_form": ["In r²SCAN this form's highest filled level lies over the conduction edge or within 0.3 eV of it, so in a larger cell the band may take its electrons."], "electrons": "one more than O²⁻, OH⁻, H⁻ and H₂ need", "spin's_spread": {"r²SCAN": 0.034, "LAK": 0.033, "HSE06": 0.031}, "atom_with_the_most_spin_in_its_sphere": {"r²SCAN": "O 161", "LAK": "O 161", "HSE06": "O 161"}, "nuclei,_which_are_any_H_and_the_atoms_with_the_most_spin_or_contact_density": [{"nucleus": "¹H of atom 167", "neighbours_(and_how_many_O_each_metal_has)": "In at 1.76 Å (3 O), In at 2.37 Å (4 O); nearest O at 2.40 and 2.79 Å", "spin_in_s,_p_and_d": {"r²SCAN": "0.004 0.000 0.000", "LAK": "0.004 0.000 0.000", "HSE06": "0.003 0.000 0.000"}, "isotropic_coupling_MHz": {"HSE06": 12.7}, "principal_values_MHz": {"HSE06": [10.5, 11.8, 15.9]}}, {"nucleus": "¹⁷O of atom 161", "neighbours_(and_how_many_O_each_metal_has)": "In at 2.00 Å (4 O), In at 2.02 Å (4 O)", "from_the_defect_Å": 1.95, "in_the_perfect_film": "Zn at 1.84 Å (4 O), In at 2.04 Å (5 O), In at 2.05 Å (5 O)", "moved_from_there_Å": 1.67, "spin_in_s,_p_and_d": {"r²SCAN": "0.005 0.182 0.000", "LAK": "0.006 0.187 0.000", "HSE06": "0.006 0.187 0.000"}, "isotropic_coupling_MHz": {"HSE06": -35}, "principal_values_MHz": {"HSE06": [1, 2, -107]}}, {"nucleus": "⁶⁷Zn of atom 51", "neighbours": "O at 1.94, 1.97 and 2.10 Å; nearest metal Ga at 2.76 Å", "from_the_defect_Å": 4.22, "in_the_perfect_film": "O at 1.84, 1.95, 1.98 and 2.08 Å; nearest metal Ga at 2.71 Å", "moved_from_there_Å": 0.15, "spin_in_s,_p_and_d": {"r²SCAN": "0.104 0.068 -0.006", "LAK": "0.114 0.075 -0.010", "HSE06": "0.108 0.068 -0.003"}, "isotropic_coupling_MHz": {"HSE06": 482}, "principal_values_MHz": {"HSE06": [470, 472, 503]}}, {"nucleus": "¹¹⁵In of atom 22", "neighbours": "O at 2.02, 2.11, 2.16 and 2.30 Å; H at 2.37 Å; nearest metal Zn at 2.80 Å", "from_the_defect_Å": 2.32, "in_the_perfect_film": "O at 2.04, 2.14, 2.14, 2.14 and 2.21 Å; nearest metal Zn at 2.99 Å", "moved_from_there_Å": 0.34, "spin_in_s,_p_and_d": {"r²SCAN": "0.015 0.021 0.016", "LAK": "0.012 0.023 0.015", "HSE06": "0.021 0.024 0.017"}, "isotropic_coupling_MHz": {"HSE06": 560}, "principal_values_MHz": {"HSE06": [511, 520, 649]}}, {"nucleus": "¹⁷O of atom 105", "neighbours_(and_how_many_O_each_metal_has)": "Zn at 1.89 Å (3 O), Zn at 1.89 Å (4 O), In at 2.11 Å (4 O)", "from_the_defect_Å": 4.36, "in_the_perfect_film": "Zn at 1.88 Å (3 O), Zn at 1.89 Å (4 O), In at 2.14 Å (5 O)", "moved_from_there_Å": 0.19, "spin_in_s,_p_and_d": {"r²SCAN": "0.004 0.036 0.000", "LAK": "0.004 0.036 0.000", "HSE06": "0.004 0.035 0.000"}, "isotropic_coupling_MHz": {"HSE06": -36.1}, "principal_values_MHz": {"HSE06": [-28.9, -29.0, -50.4]}}, {"nucleus": "¹¹⁵In of atom 19", "neighbours": "O at 2.00, 2.06, 2.12 and 2.13 Å; nearest metal In at 3.20 Å", "from_the_defect_Å": 2.42, "in_the_perfect_film": "O at 2.05, 2.13, 2.14, 2.17 and 2.26 Å; nearest metal In at 3.20 Å", "moved_from_there_Å": 0.28, "spin_in_s,_p_and_d": {"r²SCAN": "-0.002 -0.005 0.003", "LAK": "-0.005 -0.008 0.003", "HSE06": "-0.003 -0.005 0.003"}, "isotropic_coupling_MHz": {"HSE06": -73}, "principal_values_MHz": {"HSE06": [-65, -74, -82]}}, {"nucleus": "¹¹⁵In of atom 2", "neighbours": "O at 2.06, 2.07, 2.13, 2.25, 2.28 and 2.31 Å; nearest metal Ga at 3.01 Å", "from_the_defect_Å": 6.8, "in_the_perfect_film": "O at 2.05, 2.06, 2.13, 2.24, 2.29 and 2.33 Å; nearest metal Ga at 3.01 Å", "moved_from_there_Å": 0.01, "spin_in_s,_p_and_d": {"r²SCAN": "0.004 0.001 0.000", "LAK": "0.003 0.000 0.000", "HSE06": "0.003 0.001 0.000"}, "isotropic_coupling_MHz": {"HSE06": 90}, "principal_values_MHz": {"HSE06": [89, 89, 92]}}], "ESR_pattern's_standard_deviation_mT": {"whole": {"r²SCAN": 50.0, "LAK": 42.8, "HSE06": 60.0}, "without_the_nucleus_that_adds_most": {"r²SCAN": 19.0, "LAK": 19.7, "HSE06": 15.8}}, "run_times": ["r²SCAN single point with spin, and hyperfine couplings, in VASP (168 atoms): 2,190 s on 16 vCPUs (Intel Xeon).", "LAK single point with spin, and hyperfine couplings, in VASP (168 atoms): 2,790 s on 16 vCPUs (Intel Xeon).", "HSE06 single point with spin, and hyperfine couplings, in VASP (168 atoms): 4,422 s on 32 vCPUs (AMD EPYC)."]}